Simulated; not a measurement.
{"formula": "NaSrBiSe3", "space_group": "P2_1/m", "property": "spin–orbit splittings at the band edges", "method": {"name": "r²SCAN with spin–orbit coupling", "program": "dft", "known_error": "In our tests on 11 semiconductors with no atom heavier than tellurium, r²SCAN's split-off energies were typically 5% under the measured ones (in Carrier and Wei, arXiv:cond-mat/0403409), while its gaps are usually too narrow, and its spin splittings have had only one test against measurement (Sakano et al., arXiv:1205.3005)."}, "notes": ["The bands, and so the gap, were made self-consistent with spin–orbit coupling, with no atom moved.", "The crystal has an inversion, which with time reversal keeps every level twofold, so no band's spins are split.", "Coordinates of k are in the reciprocal axes of the conventional cell.", "The remaining notes are on the crystal's structure and ground state.", "Without spin–orbit coupling, the gap in r²SCAN+rVV10 of a compound of Pb, Bi or Po can be far wider than the real one, as it is in PbTe and Bi₂Te₃.", "With spin–orbit coupling a gap in r²SCAN+rVV10 is usually too narrow, so it needn't be nearer the real one than the gap without."], "values": {"r²SCAN_gap_without_the_coupling_eV": 1.95, "r²SCAN_gap_with_the_coupling_eV": 1.4, "valence_top_at": "near k = (0.5, 0.13, 0)", "conduction_bottom_at": "zone-boundary point k = (0, 0, 0.5)", "valence_spin_splitting_meV": 0, "valence_spin_splitting_coefficient_α_eV_Å": 0, "conduction_spin_splitting_meV": 0, "conduction_spin_splitting_coefficient_α_eV_Å": 0}, "structure": {"cell": {"a": 7.483, "b": 4.271, "c": 10.503, "beta": 89.98}, "sites": [["Na", "2e", 0.2501, 0.25, 0.0028], ["Sr", "2e", 0.5842, 0.25, 0.3274], ["Bi", "2e", 0.905, 0.25, 0.6841], ["Se", "2e", 0.2424, 0.25, 0.4951], ["Se", "2e", 0.5979, 0.25, 0.8341], ["Se", "2e", 0.93, 0.25, 0.1703]], "relaxed_in": "r²SCAN+rVV10", "starting_structure": "a calculated one from the Alexandria database"}, "ground_state": {"method": "r²SCAN+rVV10", "program": "dft", "energy_above_hull_meV_per_atom": 27, "magnetic_order": "none"}, "notes_on_the_results": {"notes": ["Without the coupling, the conduction edge at the zone-boundary point k = (0, 0, 0.5) has three levels within 795 meV. With it, the second pair of levels there lies 459 meV higher than the first, and the third 1.39 eV higher. The closest fit to one threefold level has a split-off energy of 992 meV, with the reverse of the coupling's sign in p orbitals. That doesn't count as a value, since levels so far apart may be unrelated, and fit by chance.", "Without the coupling, the valence edge isn't a threefold level that lies clear of the other bands, so it gets no split-off energy."]}, "run_times": {"this_property": ["r²SCAN single point, 2 runs (12 atoms): 12 s (30 k-points) and 38 s (120 k-points) on 4 vCPUs.", "r²SCAN single point with band energies (12 atoms, 30 k-points, bands at 69 k-points): 17 s on 16 vCPUs (Intel Xeon).", "r²SCAN single point with band energies, 2 runs (12 atoms, 30 k-points): 13 s (bands at 9 k-points) and 20 s (bands at 37 k-points) on 4 vCPUs (AMD EPYC).", "r²SCAN+SOC single point with band energies (12 atoms, 30 k-points, with a search for the band edges over many further k-points): 40 s on 16 vCPUs (Intel Xeon).", "Together these used 21 vCPU-minutes."]}}